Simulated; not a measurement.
{"formula": "ErTaO4", "space_group": "P2/c", "property": "large polarons", "method": {"name": "r²SCAN, by Fröhlich's model and Feynman's solution of it, from the band masses, the Born charges and the vibrations at Γ", "program": "our DFT code", "known_error": "In our tests on six simple semiconductors and halides, the electrons' coupling lay within 20% of the value that follows from measurements in five (listed by Devreese, arXiv:cond-mat/0004497) and was half of it in CuCl (whose measured phonon we took from memory), and holes, edges of d or f bands and compounds of Pb, Bi or Po weren't tested; none of those tests used our PAW files with 4f in the core."}, "notes": ["Spin–orbit coupling is left out. Where an edge is made of the levels of Ta, other than s levels, it can change that carrier's mass severalfold, and the other values change with the mass.", "With 4f held in the core, the band edges are those of the other electrons, and the real crystal may have a 4f level between them.", "Masses are in electron masses, at the polar phonons' energy from each band edge, and α is the Fröhlich coupling. The model leaves out short-range forces, which can trap a carrier whatever its α.", "Here k is in the reciprocal vectors of the cell that is given.", "The remaining notes are on the crystal's structure and ground state.", "Er is calculated as trivalent, with its 4f electrons held in the core, so their moment and levels are left out. Its PAW file is pslibrary's, regenerated with an added f projector that was set by agreement with VASP.", "The gap in r²SCAN is usually too narrow, but the 4f levels that are left out, above all Pr's and Tb's, can really lie inside a wide gap, and make the real one narrower still.", "The ground state's values with spin–orbit coupling are our DFT code's without it, plus the changes that VASP finds in r²SCAN, since our DFT code can't add it with our PAW files that hold 4f electrons in the core."], "caution": "Some of these results are doubtful; see the notes after them.", "structure": {"cell": {"a": 5.077, "b": 5.405, "c": 5.265, "beta": 96.34}, "sites": [["Er", "2e", 0, 0.2344, 0.25], ["Ta", "2f", 0.5, 0.6978, 0.25], ["O", "4g", 0.2495, 0.0802, 0.596], ["O", "4g", 0.2655, 0.4375, 0.9913]], "relaxed_in": "r²SCAN", "starting_structure": "a calculated one from the Materials Project"}, "values": {"electron_frohlich_coupling": 3.36, "electron_polaron_binding_meV": 248, "electron_polaron_mass_m_e": 4.1, "hole_frohlich_coupling": 3.6, "hole_polaron_binding_meV": 267, "hole_polaron_mass_m_e": 5.3, "mean_longitudinal_polar_phonon_meV": 70}, "ground_state": {"method": "r²SCAN", "program": "our DFT code", "energy_above_hull_meV_per_atom": 0, "magnetic_order_without_4f_moments": "none"}, "notes_on_the_results": {"notes": ["ε∞ is 4.33 and ε₀ is 16.0, and 1/ε∞ − 1/ε₀, as a mean over directions, is 0.167. The longitudinal polar modes that screen most lie between 35 and 102 meV.", "Electrons, at a point near k = (0.34, 0.5, 0.35): the conductivity mass is 1.9, and α uses ⟨√m⟩² = 2.0. Summed over the polar modes, α is 3.36, and with a mean phonon of 70 meV the length √(ħ/2mω) is 5.2 Å. The polaron is bound by 248 meV, and its mass is 4.1. So heavy a carrier, with so short a length, may really be a small polaron, which this model doesn't describe.", "Holes, at Γ: the conductivity mass is 2.1, and α uses ⟨√m⟩² = 2.3. Summed over the polar modes, α is 3.60, and with a mean phonon of 70 meV the length √(ħ/2mω) is 4.9 Å. The polaron is bound by 267 meV, and its mass is 5.3. With the band's anisotropy, the coupling is taken to add to the polaron's mass as α = 4.01 would in a round band. By direction and band, the masses run from about 1.1 to 3.9 or more, so one mass stands for them only roughly. So heavy a carrier, with so short a length, may really be a small polaron, which this model doesn't describe."]}, "run_times": {"this_property": ["Our DFT code, r²SCAN DFPT Γ-point phonons, permittivity and Born charges with their ground state (12 atoms, 72 k-points, 288-point k-mesh for the field's response in a reduced basis, 8×8×8 k-mesh for the sum of the electric susceptibility): 3.7 min on 16 vCPUs (AMD EPYC).", "Our DFT code, r²SCAN single point with band energies (12 atoms, 72 k-points, bands at 393 k-points): 12 s on 16 vCPUs (AMD EPYC).", "Our DFT code, r²SCAN single point with band energies, 2 runs (12 atoms, 72 k-points): 7 s (bands at 1 k-point) and 14 s (bands at 105 k-points) on 4 vCPUs (AMD EPYC).", "Together these used 64 vCPU-minutes."]}}